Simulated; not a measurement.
{"formula": "Sr2CaWO6", "space_group": "P2_1/c", "property": "relaxed structure and ground state", "method": {"name": "vdW-DF-cx", "program": "VASP 6.6.1", "in_general": "The crystal is relaxed with density functional theory in VASP, a plane-wave PAW code, using vdW-DF-cx, a nonlocal van der Waals functional, with spin. DFT starts from a learned potential's guess (PET-MAD or PET-OMat) where that lies near the starting structure, and from the starting structure too where the guess goes far. A few collinear magnetic orders are tried wherever a moment survives, and the relaxation keeps the starting symmetry unless such an order lowers it. All this is at 0 K, for perfectly ordered crystals, without zero-point energy, spin–orbit coupling or a Hubbard U. VASP gives the energies, forces and stresses, and our own optimiser moves the atoms and the cell, with the stress corrected for the finite cutoff."}, "values": {"volume_Å3_per_atom": 13.75, "density_g_per_cm3": 5.98, "formation_energy_eV_per_atom": -2.965, "band_gap_eV": 3.17, "least_direct_gap_eV": 3.22, "magnetic_order": "none"}, "structure": {"cell": {"a": 5.741, "b": 5.864, "c": 9.998, "beta": 125.22}, "sites": [["Sr", "4e", 0.2384, 0.044, 0.7486], ["Ca", "2a", 0, 0, 0], ["W", "2d", 0.5, 0, 0.5], ["O", "4e", 0.1889, 0.188, 0.4588], ["O", "4e", 0.2675, 0.731, 0.4513], ["O", "4e", 0.357, 0.0275, 0.2723]], "relaxed_in": "vdW-DF-cx", "starting_structure": "a measured one from the Crystallography Open Database", "before_relaxation": {"space_group": "P2_1/c", "cell": {"a": 5.8, "b": 5.813, "c": 10.047, "beta": 125.23}, "sites": [["Sr", "4e", 0.2488, 0.0358, 0.7498], ["Ca", "2a", 0, 0, 0], ["W", "2d", 0.5, 0, 0.5], ["O", "4e", 0.181, 0.169, 0.458], ["O", "4e", 0.299, 0.717, 0.46], ["O", "4e", 0.355, 0.018, 0.276]]}}, "measured": ["Measured at 293 K: a = 5.800 Å, b = 5.813 Å, c = 10.047 Å and β = 125.23° (Madariaga et al., Acta Crystallographica B, 2010; COD 2104688). The relaxed volume is 0.6% smaller. In the measured cell, the relaxed fractional coordinates put every atom within 0.18 Å of its measured place."], "notes_on_the_results": {"notes": ["Relaxed Sr₂CaWO₆: space group P2_1/c, 20 atoms in the primitive cell, 13.75 Å³ per atom, 5.98 g/cm³", "Neighbours: Sr has 8 O at 2.48 to 2.90 Å [2 more O at 3.33 to 3.40 Å]. Ca has 6 O (4 at 2.28 and 2 at 2.30 Å) [CaO₆ octahedron]. W has 6 O (4 at 1.93 and 2 at 1.94 Å) [WO₆ octahedron]. O1 has 1 W at 1.93 Å, 1 Ca at 2.28 Å and 3 Sr (1 at 2.51, 1 at 2.77 and 1 at 2.87 Å). O2 has 1 W at 1.94 Å, 1 Ca at 2.30 Å and 3 Sr (1 at 2.52, 1 at 2.73 and 1 at 2.90 Å). O3 has 1 W at 1.93 Å, 1 Ca at 2.28 Å and 2 Sr at 2.48 and 2.58 Å. The shortest Sr–Ca distance is 3.36 Å and Sr–W 3.37 Å.", "DFT ends in this structure both from the starting structure and from a learned potential's guess.", "Formation energy: −2.965 eV per atom, from fcc Sr (space group Fm-3m), fcc Ca (space group Fm-3m), bcc W (space group Im-3m) and O₂ molecules.", "Magnetism: no moments survive from a start with parallel spins.", "Band gap (vdW-DF-cx): 3.17 eV, indirect, from a point near k = (0.03, 0.37, 0.17) to Γ. The least direct gap is 3.22 eV, at Γ. Here k is in the reciprocal axes of the conventional cell."]}, "run_times": {"this_calculation": ["VASP, vdW-DF-cx single point, 3 runs (20 atoms): from 2.1 min to 8.5 min (both of those: 24 k-points, spin-polarised, light settings) on 32 vCPUs (AMD EPYC), summing to 13 min.", "The learned potential PET-OMat, finite-difference Hessian to precondition DFT's relaxation, 2 runs (20 atoms): 11 to 12 s each on 4 vCPUs (AMD EPYC).", "VASP, vdW-DF-cx relaxation, 2 runs (20 atoms): 3.0 min (24 k-points, 3 steps) and 7.9 min (12 k-points, 6 steps) on 32 vCPUs (AMD EPYC).", "VASP, vdW-DF-cx single point with band energies (20 atoms, 36 k-points, bands at 159 k-points): 4.6 min on 32 vCPUs (AMD EPYC).", "Together these used 15 vCPU-hours."]}}